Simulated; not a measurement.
{"subject": "Segregation of O as an interstitial to the coincidence interface of NiAl(110) with O-terminated α-quartz SiO2(0001)", "series": ["Guests as interstitials at the coincidence interface of NiAl(110) with O-terminated α-quartz SiO2(0001), in which the guest changes", "O as an interstitial at the interfaces of NiAl (CsCl type), in which the other material or the faces that meet changes"], "method": "Plane-wave PAW r²SCAN, at a cutoff of 540 eV, with no spin–orbit coupling, zero-point energy or entropy. The periodic cell has 320 sites and one guest for every 1.74 nm² of the interface, 8.6 Å from its images. Its size is fixed, and its second interface, whose atoms are held, is 12.1 Å away across the NiAl. The learned potential PET-MAD proposed forms at the interface from 66 starts. r²SCAN relaxed 6 of those forms, mostly the likeliest to be lowest. The perfect crystal, in a cell of 128 sites, was searched likewise. The potential also started the guest on the host's sites, with that atom pushed into a hole or onto the face, and in further holes. Forms that DFT found lower from those are included. Throughout, the perfect crystal included, the guest is an added atom. It may prefer another sort of site, which isn't compared here. A guest beside a vacancy wasn't tried, and a large one may lie lower there. Nor was it tried on the sites of the SiO2 or inside that, where it may lie lower. Relaxations ran to 0.015 eV/Å, looser than the program's default, on 2 k-points with a Gaussian smearing of 0.25 eV. Each energy is a single point on 14 k-points, at a smearing of 0.15 eV, with a search for lower electronic states, extrapolated to no smearing. In those the program solves a few k-points and interpolates to the rest, which isn't its default, and the search's trials take a coarser mesh. The other cells' meshes are about as dense. The other methods are such single points on r²SCAN's lowest structures, scaled to their own volume of NiAl: PBEsol (510 eV, lengths × 0.9993) and RPBE (510 eV, lengths × 1.0186). Neighbours are an element's atoms up to 1.25 times as far as its nearest. A segregation energy is a form's energy less that of the guest's lowest form in the perfect crystal, so a negative one means that the interface binds it. Whether the guest would dissolve or precipitate isn't tested.", "known_errors": "In our tests on 6 cases at interfaces, twice the area moved the lowest segregation energy by 0.04 eV on average (8% of the mean size, and at most 0.11 eV), and the change in the work of separation by 0.07 eV on average (8% of the mean size, and at most 0.18 eV). Harder searches on other potentials found a form over 0.05 eV lower, in the bulk or at the interface, in none of 20 random cases, and on the faces in 4 of 20. None of those tests had a compound wire or SiO2. An added guest in a conducting compound has many forms. ", "lab_check": "Too few measurements could be compared to pass or fail our segregation energies at interfaces. Against the only one, a loosely measured enthalpy at Al's interface with Al₂O₃, r²SCAN bound the guest too weakly, by 57% of the measured size.", "clean_interface": {"method": "r²SCAN", "surface_cells_of_wire_and_partner": [15, 8], "angle_between_their_shortest_lattice_vectors_deg": 30.0, "wire_strain_percent": 0, "partner_principal_strains_percent": [2.9, 0.8], "wire_thickness_A": 12.1, "partner_thickness_A": 10.9, "wire_atoms_in_a_full_layer": 30, "wire_atoms_added_at_the_interface": 4, "wires_outer_layers": [{"atoms": 5, "spacing_from_the_partners_first_layer_A": 0.46}, {"atoms": 29, "spacing_from_the_partners_first_layer_A": 2.39}], "pairs_across_the_interface": {"Al-O": {"shortest_A": 1.72, "within_2.24_A": {"pairs_per_nm2": 14.4, "mean_A": 1.88}}, "Al-Si": {"shortest_A": 2.82}, "Ni-O": {"shortest_A": 2.18, "within_2.28_A": {"pairs_per_nm2": 1.1, "mean_A": 2.21}}, "Ni-Si": {"shortest_A": 3.21}}, "work_of_separation_J_m2": 5.68, "parted_face": "The faces keep the interface's own arrangement or number of atoms, so they aren't both perfect.", "work_of_adhesion_against_a_perfect_face_J_m2": 5.0, "work_of_parting_one_layer_within_the_wire_J_m2": 3.37, "bonds_that_the_partners_bare_face_formed_A": {"O-O": [1.44, 1.61, 1.61, 1.61, 1.61, 1.62, 1.62]}, "partner": "Every layer of it has distorted, by 0.31 to 1.19 Å.", "found_by": "learned potentials' searches over translations and the number of the wire's formula units, with the lowest forms relaxed in r²SCAN. The orientation and termination were chosen, and the interface was kept sharp.", "antisites": "The clean interface already has Ni on sites of the crystal's Al (1.3 to 1.6 Å from the plane). Sites here are named by their atoms in the clean cell. So a guest or vacancy in such an atom's place is really on the other sublattice, and its binding includes that antisite's removal, while the other element in its place restores the crystal's order."}, "in_the_perfect_crystal": [{"form": "interstitial", "r²SCAN": {"nearest_site_of_the_clean_cell_A": 1.59, "guest_to_neighbours_A": {"Al": [1.77, 1.77], "Ni": [1.92, 1.92]}, "guest_Voronoi_volume_A3": 8.4, "largest_move_of_the_host_A": 0.33, "guest_Bader_charge_e": -1.6}}], "at_the_interface": [{"form": "interstitial, 0.2 Å from the plane", "such_places_per_nm2": 0.57, "r²SCAN": {"nearest_site_of_the_clean_cell_A": 1.63, "guest_to_neighbours_A": {"Al": [1.84, 1.85, 1.94], "Ni": [1.97]}, "guest_Voronoi_volume_A3": 10.3, "largest_move_of_the_host_A": 0.86, "guest_Bader_charge_e": -1.68, "segregation_energy_eV": -3.33}}, {"form": "interstitial, 0.3 Å from the plane", "such_places_per_nm2": 0.57, "r²SCAN": {"nearest_site_of_the_clean_cell_A": 1.76, "guest_to_neighbours_A": {"Al": [1.78, 1.78], "Ni": [1.96]}, "guest_Voronoi_volume_A3": 13.1, "largest_move_of_the_host_A": 0.2, "guest_Bader_charge_e": -1.59, "segregation_energy_eV": -3.29}}, {"form": "interstitial, 0.3 Å from the plane", "such_places_per_nm2": 0.57, "r²SCAN": {"nearest_site_of_the_clean_cell_A": 1.75, "guest_to_neighbours_A": {"Al": [1.78, 1.8], "Ni": [1.99]}, "guest_Voronoi_volume_A3": 13.8, "largest_move_of_the_host_A": 0.28, "guest_Bader_charge_e": -1.59, "segregation_energy_eV": -3.23}}, {"form": "interstitial, 0.4 Å from the plane, towards the SiO2", "such_places_per_nm2": 0.57, "r²SCAN": {"nearest_site_of_the_clean_cell_A": 1.8, "guest_to_neighbours_A": {"Al": [1.78, 1.82, 1.84]}, "guest_Voronoi_volume_A3": 10.9, "largest_move_of_the_host_A": 0.91, "guest_Bader_charge_e": -1.75, "segregation_energy_eV": -2.85}}, {"form": "interstitial, on the plane", "such_places_per_nm2": 0.57, "r²SCAN": {"nearest_site_of_the_clean_cell_A": 1.91, "guest_to_neighbours_A": {"Al": [1.86, 1.9], "Ni": [1.97, 2.03]}, "guest_Voronoi_volume_A3": 12.6, "largest_move_of_the_host_A": 0.21, "guest_Bader_charge_e": -1.46, "segregation_energy_eV": -2.66}}, {"form": "interstitial, 0.2 Å from the plane, towards the SiO2", "such_places_per_nm2": 0.57, "r²SCAN": {"nearest_site_of_the_clean_cell_A": 1.65, "guest_to_neighbours_A": {"Al": [1.81, 1.87, 2.07], "Ni": [2.0]}, "guest_Voronoi_volume_A3": 10.2, "largest_move_of_the_host_A": 0.65, "guest_Bader_charge_e": -1.65, "segregation_energy_eV": -2.58}}], "lowest_form": {"segregation_energy_eV": {"r²SCAN": -3.33, "PBEsol": -2.89}, "agreement": "The methods agree on the sign. In r²SCAN and PBEsol the interface binds the guest. They span 0.44 eV, or 13% of the largest."}, "cohesion": {"method": "The cell is parted between its two materials by 13 Å of vacuum, with a dipole correction, and relaxed. The change in the work of separation is the guest's energy on the faces less that in its lowest form at the interface (Rice and Wang's measure), so a positive one strengthens it and a negative one embrittles it. This is ideal brittle parting, with no plasticity, and it matters only as far as the guest gathers there. r²SCAN relaxed 3 of the potential's forms on the faces. The two materials stay joined at the cell's second interface.", "lab_check": "This sort missed its lab check, of the sign of a guest's effect on adhesion. With the guest in the lowest form that counted on either face, r²SCAN (in some cases r²SCAN+rVV10) had the right sign in 12 of 13 cases where it lowers a measured adhesion, and in 6 of 11 where it raises one (3 of 11 before we found values on oxides' faces unsound, and stopped counting them). With the guest kept on the wire's face those were 9 of 13 and 9 of 11. Most of the measurements are loose, and a bare face can be far more reactive than a real one.", "doubts": ["The bare oxygen-rich face is far more reactive than a real one, and the lowest way of pairing its oxygens wasn't searched for.", "Some of these results are doubtful; see the notes after them."], "with_the_guest_on_the_face_of_the_wire": {"form": "added, 1.0 Å beyond the outermost plane of the face of NiAl", "r²SCAN": {"guest_to_neighbours_A": {"Al": [1.72, 1.74]}, "largest_move_of_the_host_A": 0.06, "guest_Bader_charge_e": -1.7, "change_in_work_function_eV": 0.04, "segregation_energy_eV": -4.2}, "change_in_work_of_separation_eV_per_guest": {"r²SCAN": -0.87, "PBEsol": -1.05}, "at_this_coverage": {"r²SCAN": {"J_m2": -0.08, "percent_of_the_clean_work": -1.4}}, "agreement": "The methods agree on the sign. In r²SCAN and PBEsol it lowers the work of this parting, which may not be the easiest. They span 0.18 eV, or 17% of the largest."}, "with_the_guest_on_the_face_of_the_other_material": "No value is given. That parting may be the easier one.", "notes_on_the_results": {"doubts": ["Relaxed again without the guest, the host of the form on the NiAl ends in another form, 0.22 eV below the clean parted cell in r²SCAN. The guest's energies there count from that host. If it takes that form only once the guest has gone, they're too high by as much.", "In r²SCAN, PBEsol and RPBE, on the faces, the cell without the guest is magnetic, and the guest can change its moments.", "The clean NiAl parts more easily within itself, so this isn't where the joint would break, and its own atoms may also gain by staying on the other face.", "So its faces are metastable, and the value of a guest that disturbs them is unsure by up to about 1.0 eV."]}}, "structure": {"about": "The lowest form at the interface, relaxed in r²SCAN, in Å, from the guest outwards. The interface is normal to z.", "cell": [[8.591, 0.0, 0.0], [0.0, 20.248, 0.0], [-0.206, -1.118, 22.998]], "atoms": "O 0.00 0.00 0.00; Al -0.60 1.44 0.98; Al 1.70 -0.71 -0.20; Al -1.43 -0.87 -0.97; Ni -0.11 1.31 -1.47; O -1.08 0.21 2.40; O -2.04 -1.58 0.57; O 1.30 -2.35 0.46; O 2.54 0.26 1.16; O 0.80 2.19 1.67; Si -2.44 -0.78 1.90; Ni 2.70 1.00 -1.62; Si 2.00 1.34 2.27; Ni -0.06 -1.03 -3.16; Ni 0.02 -3.15 -1.14; Ni -2.91 1.04 -1.52; O -1.67 2.88 1.02; Al 1.52 3.10 -1.18; Al -1.77 3.11 -0.92; Al 1.27 1.03 -3.43; O 1.40 0.48 3.51; Al -1.49 1.00 -3.38; Si -0.18 0.33 3.83; O -3.47 0.40 1.68; Al 4.13 0.87 0.32; Si 2.08 -3.43 1.42; Ni -2.86 -2.94 -1.22; Ni 2.64 -0.98 -3.25; Ni -2.79 -1.02 -3.20; Ni -0.13 3.07 -3.18; Ni 4.18 -0.89 -1.44; Al 1.39 -3.04 -3.07; Al -1.44 -3.04 -3.08; O -2.93 -1.83 3.04; O -0.46 -1.06 4.52; O 3.22 -2.63 2.25; O 3.25 2.31 2.59; O -0.67 1.61 4.65; O 1.09 -4.24 2.44; Si -2.24 3.94 2.16; Ni 4.11 2.94 -1.16; Ni -0.04 5.05 -1.30; Ni 2.78 3.02 -3.33; O 2.74 -4.53 0.37; Ni -2.96 3.02 -3.23; Al -1.50 -5.05 -0.94; O -2.88 3.04 3.36; Al 1.42 -5.22 -0.94; Al 4.23 0.97 -3.36; Ni -0.12 0.96 -5.42; Al 1.33 -1.06 -5.28; Al -1.48 -1.08 -5.25; O -1.07 4.90 2.72; O -1.46 -4.98 2.54; Si -0.10 -4.79 3.41; O -0.36 -3.69 4.57; Ni -0.02 -5.06 -3.02; Al 3.78 4.47 0.62; Al 4.16 -2.93 -2.97; O 2.59 5.03 1.76; O 3.61 -1.27 4.55; Si -0.31 -2.35 5.46; Si 4.20 -2.38 3.52; Ni 2.79 5.11 -1.42; Ni -0.06 -3.10 -5.14; Ni -3.05 5.10 -1.29; O -3.36 4.85 1.51; Ni 2.78 0.99 -5.34; O 0.46 4.04 4.59; Al -1.54 5.05 -3.14; Al 1.32 5.05 -3.25; Ni -2.93 0.94 -5.35; Al 1.32 3.01 -5.27; Si -0.07 2.85 5.53; Al -1.54 3.00 -5.25; O -2.79 -5.59 0.40; Si 4.23 2.65 3.86; Ni -3.02 -4.97 -2.89; Ni 2.81 -5.07 -3.00; O -4.33 1.33 4.76; Ni 2.80 -3.06 -5.09; Ni -2.95 -3.06 -5.07; Al 4.22 -5.08 -0.72; Si -0.10 5.39 3.90; O 1.09 -2.21 6.25; Al 4.21 -1.06 -5.22; Si 3.95 -0.04 5.54; O 1.22 2.36 6.34; Si -2.30 -6.20 1.88; O 2.66 0.15 6.50; O 3.57 3.88 4.65; O -1.59 -2.32 6.45; O -4.24 -3.80 4.26; O -3.27 -0.30 6.35; Si 2.16 6.48 2.18; Al -1.45 7.00 -0.69; Ni -0.14 5.02 -5.17; Ni -0.10 -7.11 -1.23; O 1.07 6.38 3.36; Al 1.41 7.12 -0.85; Al -1.53 -5.08 -5.03; Al 1.39 -5.09 -5.06; Al 4.22 5.01 -3.26; O -1.27 3.37 6.46; Al 4.22 3.00 -5.28; Ni -0.08 -1.10 -7.34; O 0.19 -6.20 4.16; Al 1.36 0.92 -7.37; Al -1.56 0.92 -7.40; O -1.21 7.51 1.04; Si -2.23 -1.09 7.28; Ni -0.11 7.09 -3.03; Si 2.08 1.42 7.33; O 1.80 7.49 0.95; Ni 2.78 5.05 -5.21; Ni -2.93 5.03 -5.20; Ni 2.85 -7.18 -1.27; Ni -0.14 2.95 -7.25; O -0.98 -0.18 7.78; O -1.41 -7.51 1.80; Ni -2.96 -7.20 -1.19; Al 1.37 -7.11 -3.10; Al -1.54 -7.09 -3.09; Ni 2.80 -1.07 -7.31; O -3.65 -6.51 2.70; Ni -2.96 -1.09 -7.29; O 2.56 -4.33 6.15; Al -1.53 -3.10 -7.17; Al 1.40 -3.10 -7.21; Si 2.02 -3.18 7.14; O -0.85 6.29 5.02; Si 3.88 -4.85 5.39; Ni 2.72 7.08 -3.20; Ni -2.87 7.08 -3.09; Al 4.23 -5.06 -5.02; Al 4.17 7.08 -1.26; Ni 2.77 2.96 -7.28; Ni -2.96 2.97 -7.28; O 2.57 -7.65 2.71; Al 4.21 0.94 -7.36; Si 3.85 5.11 5.65; O 3.45 -6.27 4.77; O 3.44 7.48 2.64; O 1.12 1.05 8.57; Ni -0.05 -5.12 -7.04; Ni -0.08 -7.09 -5.07; O 2.47 5.49 6.39; Si -2.33 4.06 7.45; Al 4.25 -7.07 -3.11; O 3.38 2.18 7.86; Al 1.29 7.06 -5.15; O -3.49 -5.00 6.41; Al 1.31 4.99 -7.20; Al -1.52 7.07 -5.12; O 3.30 -2.50 7.85; O -3.59 4.69 6.68; Al 4.21 -3.09 -7.23; Al -1.54 5.00 -7.25; Si -2.10 8.51 1.90; O -2.66 7.92 3.32; Al -0.91 -8.90 0.92; Si -0.30 -7.28 5.27; Si 3.87 -7.29 3.60; O 0.91 -8.94 1.00; O -4.22 6.40 4.83; Si -0.14 0.20 9.11; O 1.07 -3.75 8.28; Ni -0.08 9.08 -1.27; Ni 2.82 -7.12 -5.07; Ni 2.84 -5.12 -7.07; Ni -2.99 -5.10 -7.06; O -1.46 -6.67 6.21; O -3.00 -1.54 8.61; Ni -2.96 -7.12 -5.12; Al 1.30 -9.15 -0.88; O -1.47 -4.64 7.96; Ni -1.51 -9.18 -1.25; O -2.82 2.95 8.50; Al 3.41 8.73 0.99; Ni -0.09 0.89 -9.40; Al -1.50 -1.14 -9.33; Al 1.35 -1.13 -9.36; Si -2.36 -5.79 7.23; Si 1.97 -9.09 2.25; Si -4.14 7.71 3.93; Ni -2.99 9.04 -1.16; O -3.37 8.93 1.02; Ni -0.04 -9.10 -3.17; Si -0.58 7.68 5.80; Ni 2.84 9.15 -1.34; Al 4.24 7.06 -5.16; Al 1.33 9.10 -3.15; Ni -0.07 -3.16 -9.20; Al 1.29 2.94 -9.19; Al 4.20 5.01 -7.23; Al -1.54 9.15 -3.09; O -0.92 -8.63 4.57; Al -1.56 2.95 -9.27; O 1.00 -7.67 6.14; O -1.63 5.29 8.22; Ni 2.83 0.92 -9.47; Si -0.11 -4.69 8.81; Ni -0.14 7.02 -7.14; Si 1.79 6.50 7.46; Ni -3.04 0.94 -9.53; Ni 2.78 -9.14 -3.14; Ni -2.98 -9.09 -3.18; O 0.51 -0.97 10.05; O 0.78 7.53 6.70; Al 4.27 -9.15 -1.07; Al 1.39 -7.14 -7.09; Al -1.54 -7.14 -7.08; O -0.43 8.96 4.81; O -1.23 9.93 2.41; Al 4.23 -1.11 -9.32; O -1.10 0.94 10.20; O 0.95 5.68 8.56; Ni -2.99 -3.14 -9.37; Si -4.37 -2.18 9.14; Ni 2.87 -3.14 -9.47; Si -4.27 2.54 9.12; O 1.13 -9.73 3.48; Ni 2.76 7.02 -7.15; Ni -0.11 9.12 -5.12; Al -1.55 -5.14 -8.97; Ni -2.92 7.03 -7.21; O -4.13 -8.65 4.27; Ni -0.10 4.94 -9.26; Al 1.44 -5.17 -9.04; Al 4.26 9.09 -3.19; O -1.91 7.95 6.69; Al 1.38 -9.14 -5.14; Al -1.51 -9.12 -5.14; Al 4.17 3.00 -9.26; O 3.12 -10.08 1.88; Si -0.40 -9.99 3.87; O 3.40 -1.20 10.15; Ni 2.78 9.05 -5.15; O 0.37 -6.21 8.83; Ni -2.92 9.09 -5.16; Ni 2.73 4.99 -9.25; Si -0.48 5.59 9.31; O 3.96 9.01 4.74; Al 4.24 -7.15 -7.14; O -4.01 1.29 10.13; Ni -3.00 5.03 -9.31; O -0.37 -4.07 10.34; O -3.08 -6.71 8.35; O 2.99 -7.29 7.90; O 3.64 3.77 9.89; Si 2.05 -8.37 7.15; O -0.41 4.33 10.37; O -3.86 -3.40 10.08; Al 4.20 -9.16 -5.17; O 3.03 7.24 8.21; Ni -0.14 -1.02 -11.32; Al 4.22 -5.16 -9.22; Ni -0.13 -7.13 -8.97; Ni -0.06 2.99 -11.10; Al 1.29 6.98 -9.06; Al 1.38 0.91 -11.40; Al -1.56 1.01 -11.42; Ni -0.03 -9.15 -7.13; Al 1.34 9.06 -7.14; Ni -2.85 -1.12 -11.21; Ni 2.79 -1.26 -11.21; Al -1.51 9.06 -7.16; O 2.95 -9.41 6.31; Al -1.46 7.04 -9.28; Ni 2.58 3.03 -11.06; Al 1.27 -3.21 -11.31; Al -1.44 -3.29 -11.30; Si 4.22 -9.78 5.39; Ni 2.89 -7.16 -9.11; Ni -3.01 3.18 -11.11; Ni -0.08 -5.27 -10.77; Al 3.98 0.03 11.31; Ni 2.78 -9.19 -7.22; Ni -2.97 -9.19 -7.19; Ni -2.94 -7.21 -9.25; O -3.02 -9.89 6.29; Si -2.45 9.32 7.39; O 3.59 -5.83 10.06; Si 4.09 -7.04 9.08; Al 4.17 7.05 -9.10; O -0.82 6.94 10.12; Al 4.21 9.05 -7.20; O 1.23 -9.21 8.27; Ni -2.70 -5.29 -10.96; Al -1.51 5.09 -11.29; Al 1.21 5.15 -11.32; Al 0.53 -7.16 10.24; Ni 2.55 -5.29 -11.15; Al 4.04 -4.57 11.26; O -3.67 9.00 8.40; Si 4.00 7.99 9.23; Ni -0.06 9.08 -9.12; Al -1.45 -9.15 -9.03; O -3.55 7.21 10.27; Al 1.37 -9.13 -9.24; O -0.67 -8.51 9.90; Al 4.02 5.14 -11.38; Ni 1.34 -7.34 -10.86; O -1.17 -10.32 8.12; Ni 2.67 9.05 -9.23; Ni -2.86 9.04 -9.23; Ni 2.68 7.14 -10.92; Si -0.03 -9.79 9.10; Ni -3.12 6.96 -11.01; Ni 0.30 7.63 -11.04; Al -1.29 -7.31 -11.36; Al 4.18 -9.22 -9.22; O -4.33 -8.36 10.00; O 0.50 9.36 10.15; Al -1.93 7.80 11.25; O 3.06 8.65 10.42; Al 4.15 -7.34 -11.27; Al 1.46 8.36 11.30; Ni -0.26 -9.49 -11.00; Ni -2.75 -9.25 -10.91; Al 4.24 9.09 -11.12"}, "notes_on_the_results": {"doubts": ["In RPBE, at the interface, there's no value. Another form or spin state lies over 0.05 eV below r²SCAN's lowest there, in that method."]}, "run_times": ["relaxations with the learned potential PET-MAD, which propose the guest's sites, 4 runs (128 to 320 atoms): 197 to 2,510 s each on 16 vCPUs (AMD EPYC).", "r²SCAN relaxation, 2 runs (128 to 129 atoms): 140 to 430 s each on 8 vCPUs (AMD EPYC).", "r²SCAN single point, with a search for lower electronic states, in the DFT code, 4 runs (128 to 321 atoms): 41 to 393 s each on one H100.", "r²SCAN single point, with a search for lower electronic states, in the DFT code, 10 runs (129 to 321 atoms): 42 to 514 s each on one H200.", "PBEsol stresses of the perfect crystal, for its lattice, in the DFT code (2 atoms): 5 s on 16 vCPUs (AMD EPYC).", "PBEsol single point, with a search for lower electronic states, in the DFT code, 6 runs (128 to 321 atoms): 19 to 124 s each on one H200.", "RPBE stresses of the perfect crystal, for its lattice, in the DFT code (2 atoms): 7 s on 16 vCPUs (AMD EPYC).", "RPBE single point, with a search for lower electronic states, in the DFT code, 5 runs (129 to 321 atoms): 21 to 150 s each on one H200.", "RPBE single point, with a search for lower electronic states, in the DFT code, 3 runs (128 to 321 atoms): 23 to 157 s each on one H100.", "r²SCAN relaxation, 13 runs (320 to 321 atoms): 14 to 93 s each on one H200.", "r²SCAN relaxation, 2 runs (320 to 321 atoms): 70 to 85 s each on one H100.", "PBEsol single point, with a search for lower electronic states, in the DFT code, 2 runs (320 to 321 atoms): 123 to 131 s each on one H100."]}